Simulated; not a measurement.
{"formula": "Ca5Ga2Sb6", "space_group": "Pbam", "property": "point defect", "of": {"defect": "Ca vacancy", "site": ["Ca", "4g", 0.0914, 0.2475, 0]}, "method": {"name": "HSE06 supercell at one k-point, with the atoms held where r²SCAN+rVV10 left them after a search in PBEsol, and corrected for its size", "program": "VASP 6.6.1, with our DFT code for the band gap and the permittivities, and pydefect 0.10.1 for the correction"}, "notes": ["The remaining notes are on the crystal's structure and ground state.", "The ground state's band edges weren't searched for again with spin–orbit coupling, so its gap with that may be too wide. The ground state's two gaps alone don't show whether spin–orbit coupling has inverted the bands."], "caution": "Some of these results are doubtful; see the notes after them.", "structure": {"cell": {"a": 12.056, "b": 13.959, "c": 4.439}, "sites": [["Ca", "2a", 0, 0, 0], ["Ca", "4g", 0.0914, 0.2475, 0], ["Ca", "4g", 0.1726, 0.516, 0], ["Ga", "4h", 0.1704, 0.7113, 0.5], ["Sb", "4g", 0.1624, 0.8219, 0], ["Sb", "4h", 0.0242, 0.4002, 0.5], ["Sb", "4h", 0.1553, 0.0922, 0.5]], "relaxed_in": "r²SCAN+rVV10", "starting_structure": "a calculated one from the Materials Project"}, "values": {"host_band_gap_eV": 0.37, "stable_charges": null, "transition_levels": [{"charges": "0/-1", "above_valence_band_eV": null, "below_conduction_band_eV": null}, {"charges": "-1/-2", "above_valence_band_eV": null, "below_conduction_band_eV": null}]}, "ground_state": {"method": "r²SCAN+rVV10", "program": "our DFT code", "energy_above_hull_meV_per_atom": 0, "magnetic_order": "none"}, "notes_on_the_results": {"notes": ["Charges from +2 to −2 were calculated, in a supercell of 78 atoms whose images lie 12.1 Å apart. There, at one mean-value k-point, away from Γ, VASP relaxed twelve defect structures with PBEsol, and then, with r²SCAN+rVV10, the best at each charge that the defect held. A relaxation stops, often at its first step in the second functional, once it is predicted to gain under 4 meV more in the first or 8 meV in the second, and that gain is counted. One that runs out of steps may have up to 50 meV left. The size correction (after Kumagai and Oba) uses a static permittivity of 17 to 21 by axis, from our DFT code's perturbation theory with r²SCAN. That functional gives this crystal a direct gap of only 0.14 eV, so the permittivity is a rough one, from a coarse k-mesh that avoids the points of high symmetry. Of three sites it is on the one that is lowest at a charge of 0, by 0.02 and 0.03 eV in PBEsol. Its other charges were started only there, and on another site its levels may differ.", "VASP then ran HSE06 on two of the defect's structures and on the perfect cell, with the atoms held. Those are the states that were stable in r²SCAN or might become so, and the hybrid hasn't tested any other charge. The valence-band top is the perfect cell's highest level, moved by r²SCAN's step from its k-point to the true top, and the gap of 0.4 eV is HSE06's by our DFT code. These values leave out spin–orbit coupling, which narrows the ground state's gap by 0.04 eV.", "As the Fermi level rises through the gap, the defect's charge seems to go from 0 to −1, then −2. (0/−1) isn't settled: at a charge of −1, its hole might trap itself in so polar a crystal, and no distortion that would trap it was calculated. The charge of 0 may not be stable at all, since the state at a charge of −1 may lie lower. (−1/−2) isn't settled: at a charge of −1, its hole might trap itself in so polar a crystal, and no distortion that would trap it was calculated. No positive state was found to be stable in the gap.", "Counting from the valence-band top, the study from r²SCAN+rVV10's energies, in the same gap, has (0/−1) not settled; (−1/−2) not settled. Not all of that study's levels are settled.", "At a charge of 0, its 6 nearest Sb (at first 3.14 to 3.21 Å away) move by up to 0.1 Å outwards and 0.2 Å inwards, its nearest Ca (at first 3.63 Å away) moves about 0.2 Å inwards, and its 2 nearest Ga (at first 3.66 Å away) move about 0.1 Å inwards. At a charge of −2, its 6 nearest Sb (at first 3.14 to 3.21 Å away) move by up to 0.1 Å outwards and 0.1 Å inwards, its nearest Ca (at first 3.63 Å away) moves about 0.2 Å inwards, and its 2 nearest Ga (at first 3.66 Å away) move about 0.1 Å inwards.", "At a charge of 0 a carrier has a wide orbital, which in so small a cell gains up to 0.06 eV too much by exchange with itself, so it may be bound that much less.", "These further numbers aren't settled. By HSE06's own states, at 0 and −2, (0/−2) lies 0.04 eV above the valence-band top. The energy of so spread a hole depends on the cell. At its one k-point, the perfect crystal's highest filled level lies 0.29 eV below the valence-band top, and the hole gains up to 0.06 eV by exchange with itself.", "The study in r²SCAN has these doubts, which the hybrid hasn't tested. Two or more of the vacancy's holes can bond the anions around it in many ways, and the search began from few of those. In our tests on cations' vacancies a wider one lowered some states by over 1 eV, and changed the stable charges of 25 of 38, mostly by adding a positive one low in the gap. So at the charges that hold that many holes the energy may be too high, and a stable charge or a level may be missing or wrong.", "The remaining notes are on the crystal's structure and ground state.", "In r²SCAN+rVV10, a gap as narrow as this crystal's is often half the real one, or less."], "on_the_method": {"known_error": "This sort of defect wasn't checked systematically, but donors' levels deeper than 0.1 eV were 0.3 eV from measured ones on average, and anion vacancies' 0.5 eV."}}, "run_times": {"this_property": ["Our DFT code, r²SCAN single point (26 atoms, 12 k-points): 32 s on 4 vCPUs (AMD EPYC).", "Our DFT code, r²SCAN single point (26 atoms, 81 k-points): 24 s on 16 vCPUs (AMD EPYC).", "Our DFT code, r²SCAN single point with band energies, 4 runs (26 atoms, 40 k-points): from 21 s (bands at 7 k-points) to 43 s (bands at 71 k-points) on 16 vCPUs (AMD EPYC), summing to 1.8 min.", "Our DFT code, HSE06 single point with band energies, 3 runs (26 atoms, 12 k-points): from 6.2 min (bands at 3 k-points) to 8.9 min (bands at 6 k-points) on 32 vCPUs (AMD EPYC), summing to 22 min.", "Our DFT code, r²SCAN single point with band energies (26 atoms, 32 k-points, bands at 4 k-points): 18 s on 16 vCPUs (AMD EPYC).", "Our DFT code, r²SCAN DFPT permittivity and Born charges with their ground state (26 atoms, 12 k-points): 11 min on 16 vCPUs (AMD EPYC).", "Our DFT code, r²SCAN DFPT Γ-point phonons with their ground state (26 atoms, 12 k-points): 43 min on 16 vCPUs (AMD EPYC).", "pydefect, finite-size charge corrections, 11 runs: 2 to 3 s each on 4 vCPUs (AMD EPYC), summing to 31 s.", "Its runs, timed or not, include those on the perfect crystal, and the semilocal search for the defect's structures."]}}